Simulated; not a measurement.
{"formula": "LaPd2Si", "space_group": "Cmcm", "property": "Bader charges", "method": {"name": "r²SCAN, with Bader's analysis of the density", "program": "our DFT code", "known_error": "In our tests on over 100 crystals, our DFT code's and VASP's mean charges of an element differed by 0.01 e in the median, and by about 0.3 e at most, in perchlorates, where our DFT code's match a calculation with all the electrons."}, "notes": ["A Bader charge is not an oxidation state: in a salt it's usually smaller, and in an alloy it also counts how the atoms share the space.", "Our own script averages the atoms' charges, and gives any maximum of the density on a bond between two like atoms of a non-metal or metalloid to those atoms.", "Electrons between the atoms, as in an electride, count as an atom's unless the density has a maximum there."], "structure": {"cell": {"a": 4.084, "b": 10.923, "c": 6.999}, "sites": [["La", "4c", 0, 0.0618, 0.25], ["Pd", "8f", 0, 0.3387, 0.0534], ["Si", "4c", 0, 0.7806, 0.25]], "relaxed_in": "r²SCAN", "starting_structure": "a calculated one from the Alexandria database"}, "values": {"mean_charges_e": {"La": 1.52, "Pd": -0.82, "Si": 0.12}, "mean_basin_volumes_Å3": {"La": 21.6, "Pd": 20.9, "Si": 14.6}}, "ground_state": {"method": "r²SCAN", "program": "our DFT code", "energy_above_hull_meV_per_atom": 80, "magnetic_order": "none"}, "notes_on_the_results": {"notes": ["The remaining notes are on the crystal's structure and ground state.", "The crystal lies 80 meV per atom above another structure of this formula, one from OQMD in space group Cmcm too but with its atoms arranged differently."]}, "run_times": {"this_property": ["Our DFT code, r²SCAN single point with Bader charges (8 atoms, 576 k-points): 50 s on 4 vCPUs (Intel Xeon)."]}}